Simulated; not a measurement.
{"formula": "Ca6Pd5Cu", "space_group": "Immm", "property": "Bader charges", "method": {"name": "r²SCAN, with Bader's analysis of the density", "program": "our DFT code", "known_error": "In our tests on over 100 crystals, our DFT code's and VASP's mean charges of an element differed by 0.01 e in the median, and by about 0.3 e at most, in perchlorates, where our DFT code's match a calculation with all the electrons."}, "notes": ["Sites are numbered by element in the order of the structure's list, and are given only where an element's atoms differ by 0.05 e or more.", "A Bader charge is not an oxidation state: in a salt it's usually smaller, and in an alloy it also counts how the atoms share the space.", "Our own script averages the atoms' charges, and gives any maximum of the density on a bond between two like atoms of a non-metal or metalloid to those atoms.", "Electrons between the atoms, as in an electride, count as an atom's unless the density has a maximum there."], "values": {"mean_charges_e": {"Ca": 1.33, "Pd": -1.4, "Cu": -0.98}, "charges_of_unlike_sites_e": {"Pd1": -1.41, "Pd2": -1.37, "Pd3": -1.42}, "mean_basin_volumes_Å3": {"Ca": 13.7, "Pd": 30.2, "Cu": 26.1}}, "structure": {"cell": {"a": 4.955, "b": 7.025, "c": 14.896}, "sites": [["Ca", "4g", 0, 0.2474, 0], ["Ca", "8l", 0, 0.2512, 0.3319], ["Pd", "2b", 0, 0.5, 0.5], ["Pd", "4i", 0, 0, 0.1662], ["Pd", "4j", 0.5, 0, 0.3353], ["Cu", "2c", 0.5, 0.5, 0]], "relaxed_in": "r²SCAN", "starting_structure": "a calculated one from the Alexandria database"}, "ground_state": {"method": "r²SCAN", "program": "our DFT code", "energy_above_hull_meV_per_atom": 48, "magnetic_order": "none"}, "run_times": {"this_property": ["Our DFT code, r²SCAN single point with Bader charges (12 atoms, 360 k-points): 13 s on 16 vCPUs (AMD EPYC)."]}}